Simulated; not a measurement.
{"formula": "Mg3ZnSe4", "space_group": "P-43m", "property": "doping limits", "method": {"name": "r²SCAN+rVV10 supercells of the charged native defects, at one k-point, corrected for their size, and set against HSE06's band edges", "program": "VASP 6.6.1, with our DFT code for the band edges and the permittivity, and pydefect 0.10.1 for the correction", "known_error": "Where two crystals' limits differed by 0.75 eV or more, the one with the lower value had reached the higher measured carrier density in 26 of 26 p-type pairs, mostly against three oxides, and 36 of 47 n-type ones, and in wide gaps the limits can be too hopeful by 0.7 eV or more."}, "notes": ["The limits are from vacancies of Mg, Zn and Se; interstitial Mg, Zn and Se; the antisites Se on Mg, Se on Zn, Mg on Se and Zn on Se. Net charges are in brackets, with any spin. With its electrons paired, each is taken at its usual charges, or, if it has none, at growing charges of both signs, up to one that is too great for it, and beyond 4 only as far as its ions' full charges lead. Unpaired electrons are tried where one of those states has a level for them. A listed state needn't be the defect's stable one anywhere in the gap, and at a high charge may include carriers that the host traps beside it. The supercell has 48 atoms, and its images lie 10.1 Å apart. There, at one mean-value k-point, away from Γ, VASP relaxed 61 defect structures with PBEsol, and then, with r²SCAN+rVV10, each defect's best at each charge that it held. A relaxation stops, often at its first step in the second functional, once it is predicted to gain under 4 meV more in the first or 8 meV in the second, and that gain is counted. One that runs out of steps may have up to 50 meV left. The size correction (after Kumagai and Oba) uses a static permittivity of 7.3.", "A limit is the Fermi level at which the first of these native defects costs nothing, and says nothing of whether a dopant dissolves or is shallow.", "The remaining notes are on the crystal's structure and ground state.", "The gap in r²SCAN+rVV10 is typically 20 to 30% too narrow, by our tests."], "caution": "Some of these results are doubtful; see the notes after them.", "structure": {"cell": {"a": 5.857}, "sites": [["Mg", "3c", 0, 0.5, 0.5], ["Zn", "1a", 0, 0, 0], ["Se", "4e", 0.2434, 0.2434, 0.2434]], "relaxed_in": "r²SCAN+rVV10", "starting_structure": "a calculated one from the Alexandria database"}, "values": {"host_band_gap_eV": 3.25, "p_type_limit_above_valence_band_eV": null, "n_type_limit_below_conduction_band_eV": -0.14, "growth_for_these_limits": "the best for each doping"}, "ground_state": {"method": "r²SCAN+rVV10", "program": "our DFT code", "energy_above_hull_meV_per_atom": 31, "magnetic_order": "none"}, "notes_on_the_results": {"notes": ["Aligned by the mean electrostatic potential, HSE06's valence-band top lies 0.34 eV below r²SCAN+rVV10's, and its conduction-band bottom 0.13 eV above r²SCAN+rVV10's, whose gap is 2.78 eV with the supercell's settings. The chemical potentials are bounded by the crystal's competing phases, calculated in our DFT code with r²SCAN+rVV10 at 0 K. Any lower form of its own formula is ignored. These energies put the crystal 31 meV per atom above its competing phases of other formulas, so it is taken as level with them, which narrows the chemical potentials' range or fixes them.", "p-type limit: not settled, since the whole cell rearranged around one form of Mg on Se (4+), which might pin first. The structures that did settle put it at 0.19 eV or more, counted from the valence-band top into the gap. With the Fermi level at that value, interstitial Zn (2+) costs nothing. This is with chemical potentials, counted from the elements at 0 K, of −2.88 eV for Mg, −1.59 eV for Zn and −0.07 eV for Se, in equilibrium with solid MgSe from the Materials Project, solid ZnSe from the Materials Project and solid MgSe₂ from the Materials Project.", "In that growth, with the Fermi level at the valence-band top, the formation energies, in the order in which the donors would pin it, are −0.38 eV for interstitial Zn (2+), −0.36 eV for interstitial Mg (2+), 0.20 eV for Se on Mg (2+), 0.44 eV for Se on Zn (2+), 0.76 eV for the Se vacancy (2+), 2.86 eV for Zn on Se (4+), 0.73 eV for Se on Mg (+, spin 1/2), 3.00 eV for Mg on Se (4+), 0.84 eV for Se on Zn (+, spin 1/2), 2.92 eV for Zn on Se (3+, spin 1/2), 3.21 eV for Mg on Se (3+, spin 1/2), 2.99 eV for Zn on Se (2+), 3.94 eV for Mg on Se (2+), 1.99 eV for interstitial Zn (+, spin 1/2), 2.56 eV for the Se vacancy (+, spin 1/2), 2.88 eV for interstitial Mg (+, spin 1/2), 4.74 eV for Zn on Se (+, spin 1/2) and 5.94 eV for Mg on Se (+, spin 1/2). Interstitial Zn (2+) has 4 Se at 2.50 Å.", "n-type limit: −0.14 eV, counted from the conduction-band bottom into the gap, and so inside the band. Only with the Fermi level there would the Zn vacancy (2−) cost nothing. In a gap this wide, the error in that edge leaves it open whether n-type doping is hindered. This is with chemical potentials, counted from the elements at 0 K, of −1.29 eV for Mg, 0.00 eV for Zn and −1.66 eV for Se, in equilibrium with elemental Zn, solid MgSe from the Materials Project and solid ZnSe from the Materials Project.", "In that growth, with the Fermi level at the conduction-band bottom, the formation energies, in the order in which the acceptors would pin it, are 0.28 eV for the Zn vacancy (2−), 0.31 eV for the Mg vacancy (2−), 1.80 eV for interstitial Se (2−), 3.81 eV for Se on Mg (3−, spin 1/2), 2.85 eV for Se on Mg (2−), 3.01 eV for the Se vacancy (2−), 6.82 eV for Zn on Se (4−), 5.25 eV for Zn on Se (3−, spin 1/2), 7.47 eV for Mg on Se (4−), 5.78 eV for Mg on Se (3−, spin 1/2), 4.10 eV for Zn on Se (2−), 2.07 eV for the Mg vacancy (−, spin 1/2), 2.10 eV for the Zn vacancy (−, spin 1/2), 4.86 eV for Mg on Se (2−), 2.63 eV for the Se vacancy (−, spin 1/2), 2.99 eV for interstitial Se (−, spin 1/2), 3.48 eV for Zn on Se (−, spin 1/2), 3.86 eV for Se on Mg (−, spin 1/2) and 4.14 eV for Mg on Se (−, spin 1/2). Where a defect costs more at a greater charge, by these energies it never takes that charge with the Fermi level in the gap. For Se on Mg (4−) there is only a rough estimate from PBEsol, by which it would pin the Fermi level later. Around the Zn vacancy (2−), its 4 nearest Se (at first 2.47 Å away) move by under 0.05 Å on average.", "HSE06 often falls short in a gap this wide. DD-RSH-CAM, a hybrid whose exact exchange follows the crystal's screening in r²SCAN, puts the band edges 4.1 eV apart, by our DFT code and without spin–orbit coupling. With its edges in place of HSE06's, the same defects would give an n-type limit of 0.26 eV. In our tests on four oxides and nitrides, published n-type limits lay within about 0.2 eV of DD-RSH-CAM's, and three p-type ones between the two hybrids'.", "Se on Mg (4+), Se on Mg (3+), Se on Zn (4+) and Se on Zn (3+) are left out, since each doesn't hold that charge here, and takes electrons from the valence band or from distant atoms. Whether a defect holds a charge was tested only in PBEsol or r²SCAN, so a state that is left out might be held with the Fermi level between r²SCAN's band edge and HSE06's."]}, "run_times": {"this_property": ["Our DFT code, r²SCAN single point, 2 runs (8 atoms): 7 s (54 k-points) and 27 s (256 k-points) on 4 vCPUs.", "Our DFT code, r²SCAN single point with band energies, 3 runs (8 atoms): from 4 s (54 k-points, bands at 2 k-points) to 9 s (54 k-points, bands at 19 k-points) on 4 vCPUs, summing to 21 s.", "Our DFT code, HSE06 single point (8 atoms, 54 k-points): 9 s on 16 vCPUs (AMD EPYC).", "Our DFT code, r²SCAN DFPT Γ-point phonons, permittivity and Born charges with their ground state (8 atoms, 5×5×5 k-mesh, further k-points of its own for the field's response): 71 s on 4 vCPUs (Intel Xeon 6975P-C).", "pydefect, finite-size charge corrections, 98 runs: 2 to 4 s each on 4 vCPUs (AMD EPYC), summing to 4.3 min.", "Our DFT code, r²SCAN DFPT permittivity and Born charges with their ground state (8 atoms, 5×5×5 k-mesh, further k-points of its own for the field's response): 39 s on 4 vCPUs (Intel Xeon Platinum 8259CL).", "Our DFT code, RPA@r²SCAN dielectric matrix at one q-point with its ground state (8 atoms, 4 k-points, 838 empty bands, 150 eV screening cutoff): 11 s on 16 vCPUs (AMD EPYC).", "Our DFT code, DD-RSH-CAM single point (8 atoms, 54 k-points): 12 s on 16 vCPUs (AMD EPYC).", "Its runs, timed or not, include those on the perfect crystal, and any on an element, but not those behind its hull of competing phases."]}}